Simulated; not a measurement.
{"formula": "ScTiCo2", "space_group": "Fm-3m", "property": "magnetic moments under pressure", "method": {"name": "r²SCAN, from cells of slightly less and more volume with the shape and atoms relaxed, at 0 K", "program": "dft", "known_error": "In our tests of r²SCAN on three strongly magnetic metals, the net moment's fall with pressure was within 12% of the measured one in two of them, but three times too small in YFe₂, and in 29 crystals whose d ln m/d ln V was 1 or more, another meta-GGA found no magnetic order in half, and typically differed by a factor of two in the rest."}, "notes": ["The remaining notes are on the crystal's structure and ground state.", "r²SCAN puts the magnetic metals Cr, Fe and Co too low in energy beside many of their compounds, so one that has been made can seem unstable, most of all where that element is among its competing phases.", "r²SCAN can give a metal moments that are too large, or that the real one lacks, and can choose the wrong order."], "structure": {"cell": {"a": 6.123}, "sites": [["Sc", "4a", 0, 0, 0], ["Ti", "4b", 0.5, 0.5, 0.5], ["Co", "8c", 0.25, 0.25, 0.25]], "relaxed_in": "r²SCAN", "starting_structure": "a calculated one from the Alexandria database"}, "values": {"log_moment_slope_with_log_volume": 1.86, "hydrostatic_bulk_modulus_GPa": 129}, "ground_state": {"method": "r²SCAN", "program": "dft", "energy_above_hull_meV_per_atom": 33, "magnetic_order": "ferrimagnetic"}, "notes_on_the_results": {"notes": ["With 2% less and more volume (steps of 0.02 in ln V), and the shape and atoms relaxed, in the same magnetic order, the pressure changes by +2.70 and −2.46 GPa, which is a bulk modulus of 129 GPa.", "The integral of the spin density's size, which is 1.05 μB per atom, changes by −3.69% when squeezed and by +3.76% when stretched, so d ln m/d ln V is 1.86. The net moment changes by +0.002 and −0.003 μB per formula unit.", "The remaining notes are on the crystal's structure and ground state.", "The crystal lies 33 meV per atom above another structure of this formula, one from OQMD in space group P4/mmm."]}, "run_times": {"this_property": ["r²SCAN relaxation in a fixed cell, 3 runs (4 atoms, 15×15×15 k-mesh, spin-polarised, 1 step): 7 to 9 s each on 16 vCPUs (Intel Xeon), summing to 23 s."]}}